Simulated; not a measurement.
{"material": "amorphous As₂₇Si₆Te₄₉S₁₈", "nominal_atomic_percent": {"As": 27.0, "S": 18.0, "Si": 6.0, "Te": 49.0}, "how_its_cells_were_made": "A learned potential (a NEP) cooled 6 melts of about 100 atoms (starting temperature 1200 K) at 0.7 K/ps, under 0.3 GPa, and another, PET-MAD, annealed them. VASP, in r²SCAN+rVV10 without spin, then relaxed each glass's atoms and volume at 0 K. The melts were cooled under a load, which was chosen to bring six trial glasses near their measured densities. So fast a quench leaves more disorder than a real glass has, and the composition may really crystallise or unmix.", "cell": "Number 2 of 6. One cell's values scatter about the glass's.", "atoms_in_the_cell": {"As": 28, "S": 18, "Si": 6, "Te": 50}, "structure": {"method": "A learned potential's quench, last relaxed in r²SCAN+rVV10 by our DFT code.", "cubic_cell_side_angstrom": 14.791, "positions_angstrom": {"As": [[7.33, 14.71, 2.32], [8.03, 7.63, 13.87], [10.69, 11.93, 13.24], [11.97, 8.54, 7.2], [12.11, 7.35, 3.97], [9.39, 12.27, 1.33], [5.22, 8.1, 4.04], [10.95, 0.11, 3.43], [6.39, 14.21, 6.48], [11.27, 10.05, 11.67], [6.08, 2.11, 8.46], [1.99, 6.76, 3.04], [0.62, 3.44, 5.53], [4.35, 5.98, 3.11], [10.48, 7.07, 5.81], [6.54, 3.91, 10.13], [13.63, 13.87, 10.6], [14.5, 1.96, 14.73], [5.07, 7.24, 6.45], [5.11, 0.49, 10.18], [4.58, 5.93, 0.59], [3.21, 11.42, 11.12], [2.34, 7.07, 0.58], [14.57, 2.25, 12.21], [1.78, 11.81, 14.25], [9.05, 8.92, 4.95], [0.53, 9.39, 5.02], [12.29, 5.97, 1.0]], "S": [[7.56, 11.78, 9.1], [13.77, 4.43, 12.13], [9.93, 14.42, 8.5], [8.98, 14.41, 0.63], [1.13, 4.73, 8.82], [1.27, 7.01, 11.53], [11.66, 14.48, 5.58], [7.72, 9.06, 6.84], [0.72, 5.54, 0.04], [8.32, 0.14, 5.45], [3.04, 6.12, 6.16], [8.97, 10.94, 14.33], [2.45, 4.06, 12.14], [9.69, 11.75, 6.22], [2.37, 10.16, 12.79], [4.15, 5.73, 9.54], [6.13, 11.98, 6.01], [10.7, 7.04, 2.21]], "Si": [[9.46, 12.66, 9.61], [3.06, 4.9, 7.88], [9.83, 13.87, 6.45], [0.81, 5.31, 12.75], [2.27, 5.42, 10.51], [7.79, 11.19, 7.05]], "Te": [[9.24, 6.64, 9.77], [1.27, 14.18, 11.67], [10.23, 4.63, 12.69], [0.79, 12.45, 7.69], [1.96, 8.88, 8.86], [5.68, 2.28, 12.04], [9.76, 3.94, 4.34], [7.79, 3.24, 2.57], [5.02, 12.84, 12.55], [11.66, 7.21, 13.58], [7.62, 7.38, 3.33], [2.73, 9.93, 6.38], [2.57, 0.9, 9.54], [13.99, 14.75, 8.16], [3.72, 2.6, 7.13], [12.95, 4.35, 6.19], [11.94, 7.09, 9.42], [14.69, 1.17, 4.41], [5.7, 1.06, 0.56], [4.28, 12.08, 0.34], [2.63, 13.99, 6.23], [7.07, 12.05, 2.5], [1.85, 13.49, 3.63], [14.35, 7.53, 6.68], [8.58, 2.29, 10.24], [4.43, 9.37, 9.99], [6.82, 5.26, 6.52], [2.1, 0.87, 14.62], [12.06, 2.53, 3.4], [0.93, 10.31, 1.5], [13.03, 9.62, 14.7], [7.61, 5.07, 13.47], [0.91, 4.29, 3.07], [5.91, 3.02, 4.72], [13.64, 11.35, 5.49], [12.16, 9.96, 3.4], [13.06, 13.62, 2.4], [13.85, 10.3, 12.13], [5.02, 0.13, 4.35], [8.02, 8.58, 11.35], [12.56, 2.94, 8.66], [3.5, 2.25, 1.87], [12.25, 1.24, 11.49], [9.18, 13.62, 11.89], [12.93, 14.59, 14.63], [3.13, 11.0, 3.23], [11.41, 11.14, 9.33], [9.89, 3.19, 7.92], [11.21, 3.61, 0.34], [5.49, 8.22, 14.44]]}}, "density": {"method": "The volume that VASP's r²SCAN+rVV10 gave after the learned potential's quench.", "known_error": "It was about 4% under the measured density in 32 chalcogenide glasses and films.", "g_per_cm3": 4.73}, "thermal_conductivity": {"method": "Calculated by the harmonic theory of Allen and Feldman, in r²SCAN+rVV10 without spin, by our plane-wave PAW DFT code. That relaxed the cell's atoms again at its volume, to 0.003 eV/Å, and found its force constants by perturbation theory, at 300 eV and Γ. They were interpolated to 4×4×4 wavevectors. The long-ranged forces of the Born charges are left out in this cell, where the filled and empty levels at that k-point, which may be a defect's, lie within 0.5 eV, and the levels there are smeared by 0.05 eV. A mode's diffusivity sums its couplings to the others by the heat flux, and we gave that sum's delta function a Gaussian's standard deviation of 0.36 meV, which is four spacings of the lower half of the modes. The modes have Bose–Einstein statistics, and the structure is frozen at every temperature. Anharmonicity, the long free paths of sound waves, any electrons' heat and a film's interfaces are left out.", "known_error": "It usually reads low, and it failed its check on changes. For about 35 chalcogenide glasses and films at room temperature, it gave a median of about 0.75 of the measured value, and 0.6 to 1.15 for eight in ten. Most bulk selenides read about 0.7, as did Ge₂Sb₂Te₅, the best-measured film, while one laboratory's films and two Te-rich glasses mostly read high. It followed the changes among bulk Ge–Ga–Se glasses, but among like tellurides it did worse than assuming none. Other temperatures are unchecked, and many such glasses soften or crystallise below 600 K.", "at_300_k_w_per_m_k": 0.135, "along_x_y_and_z_at_300_k_w_per_m_k": [0.138, 0.117, 0.15], "by_temperature_w_per_m_k": {"100 K": 0.127, "150 K": 0.131, "200 K": 0.133, "250 K": 0.134, "300 K": 0.135, "400 K": 0.135, "500 K": 0.136, "600 K": 0.136}}, "run_times": ["r²SCAN+rVV10 relaxation, perturbation theory and Allen–Feldman sums in our DFT code (102 atoms): 1,006 s on 16 vCPUs (Intel Xeon)."]}